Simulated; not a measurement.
{"formula": "C16H16Cl2N4O6", "space_group": "P-1", "property": "band gap", "method": {"name": "HSE06, without phonons or spin–orbit coupling, but for the values that name the coupling", "program": "dft", "known_error": ""}, "notes": ["Coordinates of k are in the reciprocal axes of the conventional cell."], "structure": {"cell": {"a": 6.676, "b": 8.557, "c": 8.869, "alpha": 64.2, "beta": 84.25, "gamma": 89.13}, "sites": [["C", "2i", 0.0906, 0.0908, 0.3438], ["C", "2i", 0.1797, 0.1957, 0.1689], ["C", "2i", 0.1787, 0.9443, 0.4628], ["C", "2i", 0.1972, 0.3748, 0.0985], ["C", "2i", 0.2836, 0.4649, 0.933], ["C", "2i", 0.3212, 0.196, 0.9146], ["C", "2i", 0.3485, 0.3743, 0.8411], ["C", "2i", 0.3876, 0.8911, 0.4289], ["H", "2i", 0.1095, 0.3244, 0.5917], ["H", "2i", 0.1457, 0.4422, 0.1732], ["H", "2i", 0.1918, 0.4786, 0.4197], ["H", "2i", 0.215, -0.0214, 0.1252], ["H", "2i", 0.2978, 0.6056, 0.8752], ["H", "2i", 0.3598, 0.1161, 0.8494], ["H", "2i", 0.4139, 0.4401, 0.7122], ["H", "2i", 0.4269, 0.2931, 0.4917], ["O", "2i", 0.2113, 0.3566, 0.4947], ["O", "2i", 0.4265, 0.7321, 0.532], ["O", "2i", 0.4922, 0.007, 0.6823], ["N", "2i", 0.086, 0.8555, 0.6164], ["N", "2i", 0.2393, 0.1133, 0.0737], ["Cl", "2i", 0.1411, 0.7274, 0.2179]], "relaxed_in": "r²SCAN+rVV10", "starting_structure": "a measured one from the Crystallography Open Database"}, "values": {"band_gap_eV": 3.59, "gap_type": "indirect, but nearly direct", "valence_top_at": "Γ", "conduction_bottom_at": "zone-boundary point k = (0, 0.5, 0)", "least_direct_gap_eV": 3.61, "least_direct_gap_at": "zone-boundary point k = (0, 0.5, 0)", "band_gap_with_spin_orbit_eV": 3.59}, "ground_state": {"method": "r²SCAN+rVV10", "program": "dft", "energy_above_hull_meV_per_atom": 218, "band_gap_eV": 2.73, "magnetic_order": "none"}, "notes_on_the_results": {"notes": ["Spin–orbit coupling doesn't change the gap in r²SCAN on this structure, and so is taken not to change HSE06's.", "The remaining notes are on the crystal's structure and ground state.", "Its volume ends 5% smaller than in the measured structure from which it began. The calculation leaves out thermal and zero-point expansion."]}, "run_times": {"this_property": ["HSE06 single point with band energies (44 atoms, 36 k-points, bands at 7 k-points): 33 s on 32 vCPUs (AMD EPYC).", "r²SCAN single point, 2 runs (44 atoms): 8 s (36 k-points) and 16 s (96 k-points) on 16 vCPUs (AMD EPYC).", "r²SCAN single point with band energies, 2 runs (44 atoms, 36 k-points): 14 s (bands at 45 k-points) and 26 s (bands at 106 k-points) on 16 vCPUs (AMD EPYC).", "r²SCAN+SOC single point with band energies (44 atoms, 36 k-points, with a search for the band edges over many further k-points): 26 s on 16 vCPUs (AMD EPYC).", "Together these used 42 vCPU-minutes.", "Of these, the runs added for a study of the band edges with spin–orbit coupling (methods run: r²SCAN, r²SCAN+SOC) used 24 vCPU-minutes.", "A calculation may also rest on runs that weren't added for it."]}}